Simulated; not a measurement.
{"formula": "SiO2", "space_group": "P6_222", "property": "surface energy and band edges", "of": {"face": "(1 1 -2 0)", "termination": "half a plane of Si, with 2 O at 0.32 Å beneath it as cut"}, "method": {"name": "r²SCAN on a slab, with HSE06 for the band edges that are marked so", "program": "dft", "known_error": "In our tests on ten faces, ionisation energies were on average 0.4 eV off in HSE06 and 0.8 in r²SCAN, and up to 1.1 and 1.7 too low (MgO), and seven faces' affinities 0.3 and 0.4 eV off on average, and up to 0.9 and 1.2; the surface energy is untested."}, "notes": ["The band edges are the crystal's own, and leave out the face's states in the gap.", "The cut leaves half of one plane on each side, and a face that ends in a whole plane can have very different values.", "The cut breaks 8.2 Si–O (1.61 Å) bonds per nm², for the two new faces together.", "The slab is bare and stoichiometric. A learned potential (PET-OMat) chose its cut and starting positions, from which r²SCAN relaxed it, with its middle held. A reconstruction may have been missed.", "The remaining notes are on the crystal's structure and ground state.", "A real form can lie above another if it is made at high pressure or temperature. DFT can also misrank two forms, as r²SCAN puts rutile above anatase, and hcp Co above bcc.", "The gap in r²SCAN is typically 20 to 30% too narrow, by our tests."], "caution": "Some of these results are doubtful; see the notes after them.", "structure": {"cell": {"a": 5.06, "c": 5.54}, "sites": [["Si", "3c", 0.5, 0, 0], ["O", "6j", 0.2083, 0.4166, 0.5]], "relaxed_in": "r²SCAN", "starting_structure": "a measured one from the Crystallography Open Database", "slab": {"atoms": 126, "thickness_A": 17.7, "surface_cell": {"a": 8.76, "b": 11.08, "gamma": 90.0}}}, "values": {"surface_energy_J_per_m2": 1.0, "ionisation_energy_eV": 8.27, "electron_affinity_eV": 1.98, "ionisation_energy_hse06_eV": 9.15, "electron_affinity_hse06_eV": 1.65, "gap_at_face_eV": 6.01, "filled_surface_states_above_valence_top_eV": 0.11, "empty_surface_states_below_conduction_bottom_eV": 0.18, "tensile_surface_stress_averaged_over_directions_N_per_m": 2.8, "outer_atoms_move_out_from_slab_middle_A": {"Si": -0.81}}, "measured": ["Measured on SiO2 (amorphous): electron affinity 0.9 eV (298 K).", "Measured on SiO2 (amorphous): electron affinity 0.9 eV (300 K, approximate).", "Measured on SiO2 (amorphous): ionisation energy 9.4 eV.", "Measured on SiO2 (quartz, P3121): surface energy 0.76 J/m² (single crystal, (11-20) face, 298 K, double cantilever cleavage)."], "ground_state": {"method": "r²SCAN", "program": "dft", "energy_above_hull_meV_per_atom": 10, "magnetic_order": "none"}, "notes_on_the_results": {"notes": ["Relaxing forms new Si–O bonds of 1.63 Å in place of severed ones.", "It moves Si atoms by up to 2.5 Å, so the values are of a face that has rearranged, and may no longer end as it was cut.", "The gap is wider than any in our tests, so the band edges may be off by more than in those.", "The remaining notes are on the crystal's structure and ground state.", "The crystal lies 10 meV per atom above another structure of this formula, a measured one (COD 9005017) in space group P3_221."]}, "run_times": {"this_property": ["The learned potential PET-OMat, first guess at the structure, which DFT may not use (9 atoms): 10 s on 4 vCPUs (AMD EPYC).", "The learned potential PET-OMat, screening and relaxations of candidate slabs, 3 runs (at most 128 atoms): from 4.2 min (1 face) to 14 min (12 faces) on 16 vCPUs (AMD EPYC), summing to 25 min.", "r²SCAN relaxation in a fixed cell (90 atoms, 4 k-points, cell with vacuum, 7 steps): 4 s on one H100 GPU.", "r²SCAN relaxation in a fixed cell, 5 runs (cell with vacuum): from 29 s (45 atoms, 16 k-points, 6 steps) to 63 s (126 atoms, 4 k-points, 6 steps) on 16 vCPUs (AMD EPYC), summing to 3.9 min.", "r²SCAN single point, 6 runs (cell with vacuum): from 17 s (45 atoms, 16 k-points) to 40 s (126 atoms, 6 k-points) on 16 vCPUs, summing to 2.5 min.", "r²SCAN single point, 6 runs: from 10 s (18 atoms, 60 k-points) to 38 s (54 atoms, 4 k-points, cell with vacuum) on 4 vCPUs (AMD EPYC), summing to 2.1 min.", "r²SCAN single point with band energies, 3 runs (cell with vacuum): from 49 s (45 atoms, 16 k-points, bands at 26 k-points) to 91 s (126 atoms, 6 k-points, bands at 14 k-points) on 16 vCPUs (AMD EPYC), summing to 3.5 min.", "r²SCAN single point with band energies (9 atoms, 4×4×4 k-mesh, bands at 1 k-point): 7 s on 4 vCPUs (AMD EPYC).", "HSE06 single point with band energies (9 atoms, 4×4×4 k-mesh, bands at 1 k-point): 12 s on 16 vCPUs (AMD EPYC).", "HSE06 single point, 3 runs (cell with vacuum): from 2.7 min (27 atoms, 9 k-points) to 49 min (90 atoms, 4 k-points) on 16 vCPUs (AMD EPYC), summing to 61 min.", "Together these used 26 vCPU-hours and 4 s of an H100.", "These runs were for 3 cuts of its faces together."]}}